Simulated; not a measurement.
{"film": "amorphous In–Zn oxide (In:Zn = 5:1)", "defect": "one added O", "series": "Added O atoms in amorphous In–Zn oxide (In:Zn = 5:1), from site to site", "method": "Plane-wave PAW DFT in our DFT code, at the one k-point (¼, ¼, ¼) and at the film's own fixed lattice. r²SCAN found the structures, with the middle of a smooth cutoff at 330 eV in the searches and then at 540 eV. HSE06, DD-PBE0 and HISS are single points at those structures, at 510 eV. DD-PBE0 has 1/ε∞ = 0.244 of exact exchange, by the film's calculated ε∞, and HISS is a double range-separated hybrid. An even number of electrons was relaxed without spin, and then tested for a lower magnetic state in r²SCAN, but in the hybrids only at a peroxide's saddles with a narrow gap. \"HSE06, relaxed\" is no single point, but has each structure converged again in HSE06. At each charge DFT relaxed starting structures about the site. Where a first round of those gave a form of the wanted sort, with an even number of electrons, a learned potential proposed more. The lowest form of that sort was taken, which needn't be the lowest in the cell. Where hops were searched, it then settled, step by step, into any lower minimum that it reaches with its charge kept, either over less than 0.2 eV or, if that minimum is no hop away, by a way no higher than its lowest hop. The film wasn't annealed about it. At −2 the added O is an oxide ion like the rest, and is taken to be the one that is left over when all O are matched to the perfect film's sites by the least movement. At 0 two O are bonded, as a peroxide. The first starts lay within about 3.5 Å of the chosen O, and were followed wherever they relaxed to. The charge −1, which has one hole within 4.2 Å of the added O, was searched from their forms. A single hole counts as trapped if two atoms have at least 0.45 of its spin in r²SCAN, by Hirshfeld's moments. r²SCAN tends to spread a hole, and to distort the film too little about it. It may find none where a hybrid would, and the hybrids' single points may bind one too weakly. That, or a missed form, would make the correlation energy U too low. So a hole was also relaxed in HSE06 directly, with the metals pushed back from one O near the defect, and the spin set there. It began from r²SCAN's lowest minimum, or from the form with no hole, and r²SCAN's starts may include its result. In \"HSE06, relaxed\", levels and comparisons between sites take the lower of the two forms, unless that hole went over 4.2 Å away. Where it's over 0.1 eV the lower, those comparisons leave out the other methods' values that involve this charge, as a film's means always do. They leave out those values in every method where HSE06's hole didn't stay at the defect, and r²SCAN's lies over 0.2 eV above one that spread or went elsewhere. A formation energy has the Fermi level at the same method's conduction edge, counts O from ½O₂ at rest, and has Kumagai and Oba's correction for a charge's images. A level (q/q′) is the Fermi level at which those charges' lowest forms tie. Unless they say otherwise, levels are counted from the same method's conduction edge in the perfect cell, with its atoms at rest, so a positive one is in the band. The valence edge is that cell's highest filled level, and a level under it means that the holes would rather be in the band. Two charges' forms may lie at different places, and what is calculated from both then includes the energy of that move. The edges are from a 2×2×2 mesh through Γ. Electrons that spread over more than a quarter of the atoms are the band's, and give no value. Atoms' charges and spins, lengths and harmonic wavenumbers are r²SCAN's, the last with all but the defect's own atoms held. A free energy adds the ideal gases, those atoms' modes and an O₂'s spin states, less the chosen O's three modes for each O of the film that those atoms include or replace, and no other change in the film's vibrations or edges. To see whether the glass itself had relaxed, each of r²SCAN's forms was undone and relaxed, which can miss a gain. A form one hop away wasn't, and may include one. It's the end of a hop that was recorded, and others may end lower. In, Ga and Zn count as bonded to O, F or N within 2.65, 2.35 and 2.5 Å, and to Cl within 0.35 more. Two anions are bonded within 2.1 Å, or 2.3 with Cl. A metal's count of O leaves out an added O₂. Its bond to O is broken or made if it passes that length by 0.15 Å on both sides. Coordinates are in Å from the middle of the defect's anions, or from the O that has most of a lone hole, as are a form's distances to the chosen site and to other forms. The film's change leaves out any atom that is added or taken out, with its bonds.", "film's_making": "The film is modelled by 7 cubic, periodic and stoichiometric cells of 174 atoms, with no surface and no hydrogen of their own. A learned potential cooled each from a melt, at 30 K/ps from 1,900 to 700 K, at no pressure. Most compositions were cooled more slowly, but those like this one then tend to crystallise. 1 more of this film's cells was dropped for beginning to crystallise. r²SCAN relaxed the cells to zero pressure, though a cube keeps a shear stress of about 1 GPa, and aged them: it put a vacancy (neutral, and +2) or a proton at each O, or a hydride beside each metal atom, relaxed, undid that and relaxed again, and kept any form that was over 0.04 eV lower with no O–O or metal–metal bond. A wider search can still find lower ones. A sputtered or ALD film isn't made so, and its structure may differ.", "known_errors": "At 30 sites of ten such defects in three compositions, r²SCAN's search was repeated with up to twice the starts and other random shakes. Of their 55 forms, 51 kept their energy within 0.05 eV. The other four differed by 0.3 to 0.5 eV (20 to 35% of r²SCAN's mean gap), two each way, so a search can miss a lower form. In cells four times as large, relaxed again in r²SCAN at the lower cutoff and with no new search, 55 formation energies moved by 0.13 eV, and 39 levels by 0.12 (root mean squares; both about 9% of that gap). Those of charged added O, of two holes and of two trapped electrons moved by up to 0.5. At the same structures, 16 r²SCAN levels differed in VASP by 0.04 eV, and 47 formation energies by 0.08 (root mean squares; 3 and 6% of that gap). From each method's conduction edge, 27 two-electron levels of added O, and of N, F or Cl in an O's place, lay on average 0.60 eV higher in r²SCAN than in the RPA with G₀W₀'s edge, and 0.42 higher in HSE06 (20 and 14% of G₀W₀'s gap). DD-PBE0's and HISS's differed from the RPA's by 2 and 4% of it (root mean squares).", "lab_check": "No energy or level of this defect in an amorphous film was compared with a measurement, so those and their trends with composition are unchecked. We found no sound measured energy of a peroxide of In, Ga or Zn. In crystals, the enthalpies of making Li₂O₂, SrO₂ and BaO₂ from their metals' oxides and O₂ were compared with measured ones, at 298 K and with r²SCAN's harmonic modes. HSE06's were too high by 0.29 eV for each added O (a root mean square; 49% of their size), which misses our bar of 0.2 eV, DD-PBE0's by 49%, HISS's by 41% and r²SCAN's by 27%. HSE06's changes between metals were off by 17% of the measured changes, within our bar of 50%. HSE06's gap of amorphous InGaZnO₄ is 21% under measured ones, and DD-PBE0's and HISS's are 8 to 9% over.", "cell": {"atoms": "In60 Zn12 O102", "side_Å": 13.26, "film's_density_g/cm³": 6.63}, "site": "cell 7, site 89, an O that was chosen at random, apart from its cell's others", "cell's_gap_eV": {"r²SCAN": 0.7, "HSE06": 1.76, "DD-PBE0": 2.39, "HISS": 2.64, "HSE06, relaxed": 1.83}, "calculated_static_permittivity_in_the_correction": 15.4, "charges": [{"charge": "0", "starting_structures": "51", "it_is": "a peroxide ion", "bonds": ["O–O at 1.488 Å"], "its_anions": [{"atom": "O", "its_metals_(and_how_many_O_each_has)": "In at 2.26 Å (5 O), In at 2.33 Å (6 O)", "Bader_charge_e": -0.68}, {"atom": "O", "its_metals_(and_how_many_O_each_has)": "Zn at 2.06 Å (4 O), In at 2.29 Å (6 O), In at 2.36 Å (6 O)", "Bader_charge_e": -0.73}], "from_the_chosen_site_Å": 3.73, "film's_change": {"furthest_move": "O by 0.55 Å", "move_over_0.5_Å": "1 O", "bonds_broken": "1 In–O", "bonds_made": "1 In–O"}, "its_own_atoms'_wavenumbers_cm⁻¹": [829, 476, 348, 303, 264, 178], "to_add_for_a_free_energy_eV": {"against": "0.2 bar of O₂"}}, {"charge": "−1", "starting_structures": "15, of which 5 trapped their charge on other atoms and 7 spread the hole over many atoms", "its_anions": [{"atom": "O", "its_metals_(and_how_many_O_each_has)": "In at 2.17 Å (5 O), In at 2.19 Å (6 O), In at 2.32 Å (6 O)", "Bader_charge_e": -0.96, "spin": 0.52}], "atoms_with_at_least_0.1_of_the_hole's_spin": [{"atom": "O", "its_metals_(and_how_many_O_each_has)": "In at 2.17 Å (5 O), In at 2.19 Å (6 O), In at 2.32 Å (6 O)", "Bader_charge_e": -0.96, "spin": 0.52, "is_the_defect's_own_atom": true}, {"atom": "O", "its_metals_(and_how_many_O_each_has)": "Zn at 1.96 Å (4 O), In at 2.13 Å (5 O), In at 2.16 Å (6 O)", "Bader_charge_e": -1.08, "spin": 0.31, "from_the_first_Å": 2.37, "is_the_defect's_own_atom": false}], "from_the_chosen_site_Å": 4.53, "film's_change": {"furthest_move": "O by 0.92 Å", "move_over_0.5_Å": "2 O", "bonds_made": "1 Zn–O"}, "of_which_the_images'_correction_in_r²SCAN_eV": 0.08, "the_hole_as_it_relaxed_in_HSE06_directly,_with_that_method's_lengths_and_spins": {"its_anions": [{"atom": "O", "its_metals_(and_how_many_O_each_has)": "In at 2.17 Å (5 O), In at 2.23 Å (6 O), In at 2.44 Å (7 O)", "spin": 0.7}], "atoms_with_at_least_0.1_of_the_hole's_spin": [{"atom": "O", "its_metals_(and_how_many_O_each_has)": "In at 2.17 Å (5 O), In at 2.23 Å (6 O), In at 2.44 Å (7 O)", "spin": 0.7, "is_the_defect's_own_atom": true}, {"atom": "O", "its_metals_(and_how_many_O_each_has)": "Zn at 1.96 Å (4 O), In at 2.10 Å (5 O), In at 2.14 Å (6 O)", "spin": 0.21, "from_the_first_Å": 2.33, "is_the_defect's_own_atom": false}], "from_the_chosen_site_Å": 4.5, "from_the_other_charges'_forms_Å": {"0": 1.4, "−2": 5.8}, "film's_change": {"furthest_move": "O by 0.49 Å"}}}, {"charge": "−2", "starting_structures": "39", "it_is": "an oxide ion", "its_anions": [{"atom": "O", "its_metals_(and_how_many_O_each_has)": "In at 2.05 Å (5 O), In at 2.06 Å (6 O), In at 2.12 Å (6 O)", "Bader_charge_e": -1.3}], "from_the_chosen_site_Å": 7.91, "film's_change": {"furthest_move": "O by 1.83 Å", "move_over_0.5_Å": "6 O and 1 In", "bonds_broken": "6 In–O", "bonds_made": "6 In–O"}, "atoms_within_3.5_Å_xyz": "O 0.00 0.00 0.00; In 1.54 1.31 0.35; In -0.89 -1.62 0.90; In -0.81 0.81 -1.78; O 2.56 -0.31 -0.52; O -2.44 -0.57 -0.95; O 0.71 2.27 -1.33; In 1.36 -1.68 -1.80; O 0.11 -2.84 -0.54; O -2.09 -0.29 1.99; O 0.19 2.43 1.62; O 0.27 -0.40 -3.14; O -2.06 2.41 -0.81; O 0.37 -2.31 2.44; In -1.24 1.44 2.86; In -3.35 0.86 0.34", "its_own_atoms'_wavenumbers_cm⁻¹": [670, 474, 228], "of_which_the_images'_correction_in_r²SCAN_eV": 0.32, "to_add_for_a_free_energy_eV": {"against": "0.2 bar of O₂"}}], "between_the_charges'_forms_in_r²SCAN_Å": {"0 and −1": 1.5, "0 and −2": 6.7, "−1 and −2": 5.8}, "levels_from_the_conduction_edge_eV": {"(0/−1)": {"r²SCAN": -0.13, "HSE06": -0.05, "DD-PBE0": -0.32, "HISS": -0.42, "HSE06, relaxed": -0.12}}, "those_levels_over_the_valence_edge_eV": {"(0/−1)": {"r²SCAN": 0.57, "HSE06": 1.71, "DD-PBE0": 2.07, "HISS": 2.22, "HSE06, relaxed": 1.72}}, "stablest_of_these_charges_at_the_conduction_edge,_before_any_hop": {"r²SCAN": "−2", "HSE06": "−2", "DD-PBE0": "−2", "HISS": "−2", "HSE06, relaxed": "−2"}, "those_methods_agree_on_it": true, "notes": ["At charge −2, this is the form into which it settled while its hops were searched, 0.25 eV under the first search's lowest in r²SCAN.", "At charge −2, the film doesn't go back once the defect is undone, but in r²SCAN stays 0.17 eV over where it began.", "At charge −1, r²SCAN's search also reached a form that is 0.32 eV lower, but isn't counted, as it spreads its hole over many atoms."], "note_on_the_runs": "A run of rough relaxations has up to four, with the time of all and the steps of the longest.", "run_times": ["rough r²SCAN relaxations of a search, in our DFT code, 45 runs (174 to 175 atoms): 190 to 2,635 s each on 4 vCPUs (AMD EPYC, Intel Xeon).", "relaxations with a learned potential, and not DFT, 2 runs (175 atoms): 7 to 8 s each on one shared H100.", "r²SCAN relaxation and single point, in our DFT code, 8 runs (174 to 175 atoms): 216 to 920 s each on 8 vCPUs (AMD EPYC, Intel Xeon).", "single points in HSE06, DD-PBE0, HISS, with the search for lower states, in our DFT code, 5 runs (175 atoms): 39 to 126 s each on one H100.", "HSE06 relaxation and single point, in our DFT code, 7 runs (175 atoms): 22 to 116 s each on one H100.", "r²SCAN force constants by finite differences, in our DFT code, 4 runs (174 to 175 atoms): 203 to 773 s each on 8 vCPUs (AMD EPYC, Intel Xeon).", "HSE06 relaxation and single point, in our DFT code (175 atoms): 2,283 s on 16 vCPUs (AMD EPYC).", "the molecule O₂ in each method, in our DFT code (2 atoms): 76 s on one H200.", "rough r²SCAN relaxations of a search, in our DFT code (174 atoms): 8 s on one H200.", "r²SCAN relaxation and single point, in our DFT code (174 atoms): 17 s on one H200.", "single points in HSE06, DD-PBE0, HISS, with the search for lower states, in our DFT code (174 atoms): 43 s on one H200.", "HSE06 relaxation and single point, in our DFT code (174 atoms): 25 s on one H200.", "single points in r²SCAN, HSE06, DD-PBE0, HISS, with the search for lower states, in our DFT code (174 atoms): 135 s on one H200.", "single points in HSE06, with the search for lower states, in our DFT code (174 atoms): 39 s on one H200."]}